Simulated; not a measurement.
{"formula": "CaLaGa2", "space_group": "Amm2", "property": "optical response and colour of a metal", "method": {"name": "r²SCAN", "program": "dft", "known_error": "In our tests on 21 metals, its reflectance near 633 nm missed the measured one by 4 percentage points in the median, but by 19 to 28 in copper, TiN and AuAl₂, and in an earlier test by 38 in VN."}, "notes": ["The spectrum is that of independent particles, without local fields or spin–orbit coupling. The free electrons' damping isn't calculated, but taken as 0.1 eV. The transitions between bands are smeared by 0.1 eV, and their lifetimes, which would smooth peaks and dips, are left out.", "A reflectance is a flat surface's at normal incidence, and the colour is that of its mirror reflection in daylight. They and ε are means over polarisations. The film is free-standing and has that mean ε, and the sunlight is AM1.5G. The sphere is far smaller than the wavelength, and a value for a range is a mean over photon energy. The dip is the lowest clear local minimum from 390 to 750 nm, and its place is only rough.", "r²SCAN misplaces the f levels of La, so the transitions from or to them are unreliable.", "The lowest plasmon is taken as the first energy at which ε₁ rises through zero with an ε₂ under 2, or under 5 if that zero is sharp. The strongest peak of energy loss can lie far higher. Over 8 eV ε₁ often grazes zero, so the plasmon can be many eV wide, and another zero could have counted. Its energy hasn't been tested against measurement."], "values": {"unscreened_plasma_energy_of_free_electrons_eV": 2.44, "least_unscreened_plasma_energy_over_polarisations_eV": 1.9, "polarisation_of_plasmon_and_onset": "along b", "lowest_plasmon_eV": 12.26, "interband_onset_eV": null, "reflectance_percent": {"450 nm": 52, "550 nm": 52, "633 nm": 50, "650 nm": 49}, "permittivity_at_633_nm": {"ε1": 3.0, "ε2": 19}, "dip_in_reflectance": {"wavelength_nm": 700, "reflectance_percent": 47}, "interband_ε2": {"0.5 eV": 32, "0.75 eV": 26, "1 eV": 18, "1.25 eV": 25, "1.5 eV": 23, "2 eV": 19, "3 eV": 8.1, "5 eV": 8.4}, "colour_CIELAB": {"L*": 77, "a*": -3, "b*": -1, "C*": 3}, "sunlight_absorbed_by_an_opaque_piece_percent": 48, "daylight_through_a_10_nm_film_percent": 25, "width_of_hyperbolic_range_eV": 0.0, "absorption_of_a_small_sphere_in_water_um2_per_um3": {"400 to 700 nm": 20, "700 to 1350 nm": 6.1}, "mean_interband_ε2_from_800_to_2500_nm": 24}, "structure": {"cell": {"a": 4.266, "b": 4.512, "c": 11.338}, "sites": [["Ca", "2a", 0, 0, 0], ["La", "2b", 0.5, 0, 0.2782], ["Ga", "2a", 0, 0, 0.7037], ["Ga", "2b", 0.5, 0, 0.5687]], "relaxed_in": "r²SCAN", "starting_structure": "a calculated one from the Open Quantum Materials Database"}, "ground_state": {"method": "r²SCAN", "program": "dft", "energy_above_hull_meV_per_atom": 22, "magnetic_order": "none"}, "notes_on_the_results": {"notes": ["The free electrons' plasma energy is 2.44 eV (2.5 along a, 2.8 along b and 1.9 along c). The plasmon is given for light polarised along b, where the crystal conducts best. That polarisation's ε₁ first rises through zero at 1.05 eV, but with an ε₂ of 14 that is too damped to count as a plasmon. The lowest zero that is sharp, or has little loss, is the plasmon at 12.26 eV.", "Up to 8 eV, the mean ε₂ of the transitions between bands has local peaks of 24 at 1.3 eV and 8.8 at 4.9 eV. For light polarised along b, the ε₂ of the transitions between bands is already over 1 at 0.3 eV, the lowest energy that is looked at, so no onset is given. A clear window, in which it stays under 1 just above the plasmon, is looked for only where the plasmon lies under 5 eV.", "At 633 nm, depending on the polarisation, it reflects 51% along a, 48% along b and 52% along c, a contrast of 4 points.", "Between 0.5 and 5 eV, a small sphere of it in water absorbs with its most prominent peak at 3.56 eV, where its cross-section for each volume is 52 μm² per μm³ and ε is −0.84 + 5.6i for the polarisation that absorbs most. The sphere's plasmon needs ε₁ near −3.5 and a small ε₂.", "From 0.32 eV to 1.05 eV, ε₁ is negative for one polarisation and positive for another, and that is the widest of several such stretches. But to count as hyperbolic it has to be larger in size than ε₂ in both, and no such range is 0.05 eV wide. Within that stretch it comes nearest at 0.88 eV, where ε is 4.1 + 28i along a, −9.0 + 22i along b and 20 + 17i along c."]}, "run_times": {"this_property": ["r²SCAN single point with independent-particle optics (4 atoms, 576 k-points, 288-point k-mesh for the optics, 73 bands, k·p interpolation between the k-points): 57 s on 4 vCPUs (AMD EPYC)."]}}